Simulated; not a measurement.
{"formula": "Zr2Pd2CuAgIn2", "space_group": "P-4m2", "property": "plasma frequency and Fermi velocity", "method": {"name": "r²SCAN", "program": "The DFT code and BoltzTraP2 26.3.1", "known_error": "In our tests on 28 metals, its plasma frequencies missed the measured ones by 13% in the median and were mostly too high, most of all in the magnets Fe and FeSn, at 1.7 and 2.6 times the measured."}, "notes": ["BoltzTraP2 interpolated the bands from 144 irreducible k-points. The sums over the Fermi surface are at 300 K, without spin–orbit coupling. The plasma frequency is Drude's, unscreened. All electrons are taken to have one mean free path λ, which isn't calculated. Correlations that make electrons heavier are left out."], "structure": {"cell": {"a": 4.628, "c": 6.647}, "sites": [["Zr", "2g", 0, 0.5, 0.2388], ["Pd", "1a", 0, 0, 0], ["Pd", "1c", 0.5, 0.5, 0.5], ["Cu", "1b", 0.5, 0.5, 0], ["Ag", "1d", 0, 0, 0.5], ["In", "2g", 0, 0.5, 0.7558]], "relaxed_in": "r²SCAN", "starting_structure": "a calculated one from the Open Quantum Materials Database"}, "values": {"plasma_frequency_eV": 3.68, "rms_fermi_velocity_1e5_m_per_s": 5.09, "resistivity_times_mean_free_path_1e-16_ohm_m2": 19.2, "lowest_plasma_frequency_eV": 3.53, "highest_plasma_frequency_eV": 3.75, "resistivity_times_mean_free_path_along_best_axis_1e-16_ohm_m2": 18.4, "resistivity_times_mean_free_path_along_worst_axis_1e-16_ohm_m2": 20.9}, "ground_state": {"method": "r²SCAN", "program": "dft", "energy_above_hull_meV_per_atom": 19, "magnetic_order": "none"}, "notes_on_the_results": {"notes": ["The plasma frequency is 3.75 eV in the ab plane and 3.53 along c, with a root mean square of 3.68. On their own k-mesh, these sums have 0.36 states per eV and atom at the Fermi level.", "The resistivity times λ is 18.4 × 10⁻¹⁶ Ω m² in the ab plane and 20.9 along c, with a harmonic mean of 19.2."]}, "run_times": {"this_property": ["r²SCAN single point with band energies, 2 runs (8 atoms, 294 k-points): 19 s (bands at 60 k-points) and 34 s (bands at 144 k-points) on 4 vCPUs (AMD EPYC).", "r²SCAN single point with band energies (8 atoms, 294 k-points, bands at 320 k-points): 28 s on 16 vCPUs (AMD EPYC).", "BoltzTraP2, band interpolation and Boltzmann transport, 2 runs (8 atoms, 6 bands): 6 s (60 irreducible k-points) and 6 s (144 irreducible k-points) on 4 vCPUs (AMD EPYC).", "Together these used 12 vCPU-minutes."]}}